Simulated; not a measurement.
{"formula": "La2MgZnTe5", "space_group": "Cmc2_1", "property": "refractive index and optical absorption", "method": {"name": "r²SCAN+rVV10 by independent particles, moved to HSE06's gap, without excitons, local fields, phonons or spin–orbit coupling", "program": "dft", "known_error": "In our tests on 54 crystals with direct gaps over 1.2 eV, it missed the refractive index measured below the gap by 3% on average, while Abbe numbers were about a quarter too high, and absorption near the edge was often only half the measured."}, "notes": ["If p, d or f levels of Te form a band edge, spin–orbit coupling mixes them, which can brighten a weak or forbidden transition, though not one that parity forbids, and can shrink the spread between polarisations. r²SCAN+rVV10 misplaces the f levels of La, so the transitions from or to them are unreliable.", "The onsets share the error of HSE06's gap. In our tests on 150 semiconductors to which it gave 1 to 4 eV, HSE06 missed the measured gap by 0.3 eV on average, and was up to about 1 eV too narrow in ionic ones.", "The remaining notes are on the crystal's structure and ground state.", "Without spin–orbit coupling, a narrow gap in r²SCAN+rVV10 of a compound of Sb, Te, Hg or Tl can be too wide as well as too narrow.", "With spin–orbit coupling a gap in r²SCAN+rVV10 is usually too narrow, so it needn't be nearer the real one than the gap without."], "caution": "Some of these results are doubtful; see the notes after them.", "values": {"refractive_index_at_long_wavelengths": 3.1, "electronic_permittivity": 9.59, "refractive_index_at_589_nm": 3.57, "refractive_index_at_589_nm_by_polarisation": {"along a": 3.56, "along b": 3.59, "along c": 3.57}, "birefringence_at_long_wavelengths": 0.043, "birefringence_at_589_nm": 0.031, "abbe_number": null, "onset_of_direct_absorption_at_1_per_μm_eV": 1.61, "onset_above_band_gap_eV": 0.23, "onset_of_direct_absorption_at_10_per_μm_eV": 2.48, "direct_absorption_at_589_nm_per_μm": 5.5, "efficiency_of_an_ideal_solar_cell_0.5_μm_thick_by_direct_absorption_percent": 24.4}, "structure": {"cell": {"a": 4.366, "b": 19.011, "c": 12.95}, "sites": [["La", "4a", 0, 0.1132, 0], ["La", "4a", 0, 0.1307, 0.3839], ["Mg", "4a", 0, 0.2025, 0.6738], ["Zn", "4a", 0, 0.4367, 0.2318], ["Te", "4a", 0, 0.0468, 0.6246], ["Te", "4a", 0, 0.2861, 0.0231], ["Te", "4a", 0, 0.3103, 0.3335], ["Te", "4a", 0, 0.3544, 0.688], ["Te", "4a", 0, 0.4977, 0.9078]], "relaxed_in": "r²SCAN+rVV10", "starting_structure": "a calculated one from the Alexandria database"}, "ground_state": {"method": "r²SCAN+rVV10", "program": "dft", "energy_above_hull_meV_per_atom": 21, "magnetic_order": "none"}, "notes_on_the_results": {"notes": ["Every transition is moved up by 0.34 eV, which makes the least direct gap 1.57 eV, as in HSE06. The band gap in HSE06 is 1.37 eV, and without phonons nothing is absorbed between the two.", "The transition across r²SCAN+rVV10's least direct gap, at Γ, is forbidden or nearly so: its Kane energy 2|p|²/m is under 0.01 eV. The first transition at that point whose mean Kane energy is 1 eV or more lies 0.87 eV higher.", "Some polarisation reaches 1 per μm at 1.59 eV, and at 1.71 eV all of them do, a spread of 0.12 eV. By axis, it is first reached at 1.67 eV along a, 1.71 eV along b and 1.59 eV along c.", "Up to 9 eV, the mean ε₂, smoothed by 0.1 eV, has a peak of 14 at 4.5 eV.", "Light of 589 nm lies above the direct gap, so the index there is the real part of a complex one, which we haven't tested and which can change fast with the wavelength. The mean index rises by 0.3691 from 656 to 486 nm, for an Abbe number of 7.0, which doesn't count, since the crystal absorbs at or near those wavelengths.", "Sunlight (AM1.5G) offers 33.9 mA/cm² above the band gap of 1.37 eV, of which a film 500 nm thick on a mirror, with no reflection at its front, absorbs 24.8 by direct transitions. With only the radiative loss of a perfect absorber with that gap, a film's efficiency would be 24.4%.", "Spin–orbit coupling, which is left out, narrows the least direct gap by 0.27 eV, and may move the onsets by as much. The absorption at 589 nm could then be much stronger."]}, "run_times": {"this_property": ["HSE06 single point with band energies (18 atoms, 48 k-points, bands at 1 k-point): 50 s on 32 vCPUs (AMD EPYC).", "r²SCAN+rVV10 single point with independent-particle optics (18 atoms, 40 k-points, 20-point k-mesh for the optics, 267 bands, k·p interpolation between the k-points): 3.4 min on 4 vCPUs (AMD EPYC).", "r²SCAN+rVV10 single point with independent-particle optics (18 atoms, 40 k-points, 1 k-point for the optics, 77 empty bands): 99 s on 4 vCPUs (AMD EPYC).", "Together these used 47 vCPU-minutes."]}}